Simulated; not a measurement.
{"series": "recombinative desorption, as the crystal changes (reaction: I* + H* → HI(g); face: (001)-2×1; cover of the other sites: none; site: facing atoms of two dimer rows)", "what_changes": "the crystal", "about": "These values are gathered from the members' own records, and the series may have further members that aren't given here. A pair of members is compared in the methods that have both. The methods disagree on it if two put it in opposite orders, each by more than any stated margin, and it's otherwise too close to tell if one is within that margin. Signs are counted likewise. A percentage is null where the mean size is within the margin. Agreement between methods doesn't show that they're right.", "quantities": [{"quantity": "the largest rise on the whole way from the reactants to the products, any desorption included, in eV", "methods_and_checks": ["Plane-wave PAW DFT on slabs in the DFT code, with no zero-point terms. A learned potential proposed the structures, r²SCAN+rVV10 converged them, and any other method is a single point on those. This sort of step missed our check against measurements. Against 6 measured barriers to the desorption of H₂ from Si, Ge and diamond, and of HCl and HBr from Ge, with zero-point terms added and the lowest of our mechanisms for each, r²SCAN+rVV10 was off by 0.33 eV on average (15% of their mean size), and too high in 4. On the same structures the error was 0.34 eV (15%) in HSE06-D3(BJ), 0.43 eV (19%) in rev-vdW-DF2, 0.49 eV (21%) in RPBE. Of 8 differences over 0.3 eV between those cases, r²SCAN+rVV10 had the right sign in 8, and was off by 0.63 eV (39%) on average. Most of the references rest on desorption peaks with an assumed prefactor, and are uncertain by about 15%. The largest misses, on diamond, are each for one mechanism. RPBE has no dispersion term, so can put a state that dispersion binds, as it does a large adsorbed molecule, far too high. The methods' agreement is therefore also counted without it."], "members": [{"member": "Ge, at facing atoms of two dimer rows (Ge–I and Ge–H)", "note": "No saddle was found.", "r²SCAN+rVV10": 1.97, "HSE06-D3(BJ)": 2.0, "rev-vdW-DF2": 1.65, "RPBE": 1.24}, {"member": "Si, at facing atoms of two dimer rows (Si–I and Si–H)", "note": "No saddle was found. Its own record lists a doubt.", "r²SCAN+rVV10": 2.86, "HSE06-D3(BJ)": 2.84, "rev-vdW-DF2": 2.38, "RPBE": 1.98}], "agreement": {"margin": 0.03, "all methods but RPBE": {"on_each_member's_sign": {"agree": 2, "disagree": 0}, "on_each_pair's_order": {"agree": 1, "disagree": 0}}, "all methods": {"on_each_member's_sign": {"agree": 2, "disagree": 0}, "on_each_pair's_order": {"agree": 1, "disagree": 0}}, "HSE06-D3(BJ) against r²SCAN+rVV10": {"on_each_member's_sign": {"agree": 2, "disagree": 0}, "on_each_pair's_order": {"agree": 1, "disagree": 0}, "mean_difference": 0.005, "mean_absolute_difference_as_percent_of_the_mean_size": 1.0, "mean_absolute_difference_in_changes_between_members_as_percent_of_their_mean_size": 5.6}, "rev-vdW-DF2 against r²SCAN+rVV10": {"on_each_member's_sign": {"agree": 2, "disagree": 0}, "on_each_pair's_order": {"agree": 1, "disagree": 0}, "mean_difference": -0.4, "mean_absolute_difference_as_percent_of_the_mean_size": 16.6, "mean_absolute_difference_in_changes_between_members_as_percent_of_their_mean_size": 18.0}, "RPBE against r²SCAN+rVV10": {"on_each_member's_sign": {"agree": 2, "disagree": 0}, "on_each_pair's_order": {"agree": 1, "disagree": 0}, "mean_difference": -0.805, "mean_absolute_difference_as_percent_of_the_mean_size": 33.3, "mean_absolute_difference_in_changes_between_members_as_percent_of_their_mean_size": 16.9}}}, {"quantity": "the reaction energy, in eV", "methods_and_checks": ["Plane-wave PAW DFT on slabs in the DFT code, with no zero-point terms. A learned potential proposed the structures, r²SCAN+rVV10 converged them, and any other method is a single point on those. This sort of step missed our check against measurements. Against 6 measured barriers to the desorption of H₂ from Si, Ge and diamond, and of HCl and HBr from Ge, with zero-point terms added and the lowest of our mechanisms for each, r²SCAN+rVV10 was off by 0.33 eV on average (15% of their mean size), and too high in 4. On the same structures the error was 0.34 eV (15%) in HSE06-D3(BJ), 0.43 eV (19%) in rev-vdW-DF2, 0.49 eV (21%) in RPBE. Of 8 differences over 0.3 eV between those cases, r²SCAN+rVV10 had the right sign in 8, and was off by 0.63 eV (39%) on average. Most of the references rest on desorption peaks with an assumed prefactor, and are uncertain by about 15%. The largest misses, on diamond, are each for one mechanism. RPBE has no dispersion term, so can put a state that dispersion binds, as it does a large adsorbed molecule, far too high. The methods' agreement is therefore also counted without it."], "members": [{"member": "Ge, at facing atoms of two dimer rows (Ge–I and Ge–H)", "r²SCAN+rVV10": 1.97, "HSE06-D3(BJ)": 2.0, "rev-vdW-DF2": 1.65, "RPBE": 1.24}, {"member": "Si, at facing atoms of two dimer rows (Si–I and Si–H)", "note": "Its own record lists a doubt.", "r²SCAN+rVV10": 2.86, "HSE06-D3(BJ)": 2.84, "rev-vdW-DF2": 2.38, "RPBE": 1.98}], "agreement": {"margin": 0.03, "all methods but RPBE": {"on_each_member's_sign": {"agree": 2, "disagree": 0}, "on_each_pair's_order": {"agree": 1, "disagree": 0}}, "all methods": {"on_each_member's_sign": {"agree": 2, "disagree": 0}, "on_each_pair's_order": {"agree": 1, "disagree": 0}}, "HSE06-D3(BJ) against r²SCAN+rVV10": {"on_each_member's_sign": {"agree": 2, "disagree": 0}, "on_each_pair's_order": {"agree": 1, "disagree": 0}, "mean_difference": 0.005, "mean_absolute_difference_as_percent_of_the_mean_size": 1.0, "mean_absolute_difference_in_changes_between_members_as_percent_of_their_mean_size": 5.6}, "rev-vdW-DF2 against r²SCAN+rVV10": {"on_each_member's_sign": {"agree": 2, "disagree": 0}, "on_each_pair's_order": {"agree": 1, "disagree": 0}, "mean_difference": -0.4, "mean_absolute_difference_as_percent_of_the_mean_size": 16.6, "mean_absolute_difference_in_changes_between_members_as_percent_of_their_mean_size": 18.0}, "RPBE against r²SCAN+rVV10": {"on_each_member's_sign": {"agree": 2, "disagree": 0}, "on_each_pair's_order": {"agree": 1, "disagree": 0}, "mean_difference": -0.805, "mean_absolute_difference_as_percent_of_the_mean_size": 33.3, "mean_absolute_difference_in_changes_between_members_as_percent_of_their_mean_size": 16.9}}}]}